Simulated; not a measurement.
{"formula": "CsTbCdCl6", "space_group": "P312", "property": "band gap", "method": {"name": "HSE06, without phonons or spin–orbit coupling", "program": "our DFT code"}, "notes": ["Real 4f levels can lie within the gap, and absorb light below it.", "The remaining notes are on the crystal's structure and ground state.", "Tb is calculated as trivalent, with its 4f electrons held in the core, so their moment and levels are left out. Its PAW file is pslibrary's, regenerated with an added f projector that was set by agreement with VASP."], "values": {"band_gap_eV": 5.66, "gap_type": "direct", "valence_top_at": "Γ", "conduction_bottom_at": "Γ", "least_direct_gap_eV": 5.66}, "structure": {"cell": {"a": 6.869, "c": 7.569}, "sites": [["Cs", "1a", 0, 0, 0], ["Tb", "1d", "1/3", "2/3", 0.5], ["Cd", "1f", "2/3", "1/3", 0.5], ["Cl", "6l", -0.0022, 0.3757, 0.2978]], "relaxed_in": "r²SCAN+rVV10", "starting_structure": "a calculated one from the Alexandria database"}, "ground_state": {"method": "r²SCAN+rVV10", "program": "our DFT code", "energy_above_hull_meV_per_atom": 49, "band_gap_eV": 4.83, "magnetic_order_without_4f_moments": "none"}, "notes_on_the_results": {"on_the_method": {"known_error": "In our tests on ten ionic halides to which it gave 4 to 6 eV, HSE06 was 1.1 to 2.6 eV narrower than the measured band gap."}}, "run_times": {"this_property": ["Our DFT code, HSE06 single point with band energies (9 atoms, 3×3×3 k-mesh, bands at 5 k-points): 84 s on 16 vCPUs (Intel Xeon)."]}}